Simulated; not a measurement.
{"material": "amorphous Zr₀.₈Nb₀.₂O₂.₁ on 4H-SiC", "family": "amorphous insulators on GaN and silicon carbide", "design": {"channel": "4H-SiC", "host": "Zr", "guest": "Nb", "share": 0.2, "nitrogen": 0}, "what": "one cell of amorphous Zr₀.₈Nb₀.₂O₂.₁", "formula": "Nb6Zr24O63", "method": "Quenched from the melt with the learned potential PET-MAD, which also gave the vibrations, and relaxed with its cell in r²SCAN (our DFT code). The gap with vibrations is from one snapshot, so its difference from the gap at rest is noisy. A gap is at Γ. It passes over one filled level for every 20 anions, and up to as many empty ones that are spread over fewer than ten atoms. The optical permittivity is from r²SCAN in VASP.", "check_against_measurements": {"summary": "Barriers for holes were compared with 18 photoemission values from three groups, mostly of simple oxides on GaN. A change of insulator within one group's values was 0.63 eV off, against 1.03 eV for predicting no change, but among the metal oxides alone it was hardly better than predicting no change. Barriers for electrons failed the same check (1.6 eV off, no better than no change), and oxynitrides, the interface's own dipole and the other properties are unchecked.", "properties": {"barrier for holes": {"bar": "missed, with an error in a change of 0.63 eV, where 0.5 was allowed and predicting no change gives 1.03", "least_change_taken_as_resolved": "0.65 eV"}}, "failed": {"barrier for electrons": "an error in a change of 1.63 eV, against a bar of 0.50 and 1.60 for predicting no change"}}, "known_limit": "Against 12 measured cases on GaN and SiC, ten of this method's conduction edges were within about 0.8 eV, as often high as low. MgO's was about 3 eV too low, and that of an oxide of Al and Ti 1.5 eV too high. So a change in the barrier for electrons between insulators was no better than predicting none.", "caveats": ["By our own rule, a cell is partly crystallised if its cations' strongest Bragg peak is over half a perfect crystal's. Glassy ones have 0.15 to 0.4 of it, and some lie between.", "The hybrid's gaps of these glasses can miss those of real films by about 2 eV either way. Silica's is 9.9 eV against a measured 8.9 (Afanas'ev and Stesmans, 2000), and MgO's barriers on GaN are 2.3 eV for holes and 0.1 for electrons, against a measured 1.2 and 2.8 (Supardan and colleagues, 2019)."], "quench_ps": 14.1, "partly_crystallised": false, "density_g_cm3": 5.01, "optical_permittivity_zz": 4.407, "gap_ev": {"r2scan": 3.814, "hse06": 4.853, "dielectric_dependent_pbe0": 5.409, "dielectric_dependent_pbe0_with_vibrations": 5.333}, "cations": {"Nb": {"anions_around": 5.5, "median_bond_angstrom": 1.946}, "Zr": {"anions_around": 6.375, "median_bond_angstrom": 2.125}}, "largest_force_left_ev_angstrom": 0.053, "structure_from_learned_potential": {"lattice_angstrom": [[10.723, 0.0, 0.0], [0.0, 10.723, 0.0], [0.0, 0.0, 10.723]], "sites_fractional": [["O", 0.2617, 0.8071, 0.2839], ["O", 0.6805, 0.2765, 0.0911], ["O", 0.2332, 0.2209, 0.9301], ["Zr", 0.1005, 0.8829, 0.3462], ["Zr", 0.5246, 0.2413, 0.8117], ["Zr", 0.0651, 0.4496, 0.1561], ["O", 0.0247, 0.0603, 0.4455], ["O", 0.6668, 0.3738, 0.3343], ["Zr", 0.8483, 0.673, 0.4809], ["O", 0.4749, 0.583, 0.5804], ["O", 0.0274, 0.4463, 0.9675], ["Zr", 0.5907, 0.5227, 0.4472], ["Zr", 0.3816, 0.8663, 0.1471], ["Zr", 0.4945, 0.1922, 0.1234], ["O", 0.2013, 0.5032, 0.2874], ["O", 0.2899, 0.7093, 0.644], ["O", 0.7641, 0.5711, 0.0806], ["Zr", 0.6273, 0.9585, 0.8914], ["O", 0.5704, 0.127, 0.2894], ["O", 0.4795, 0.2968, 0.9691], ["Nb", 0.807, 0.4349, 0.7032], ["O", 0.8246, 0.0997, 0.3129], ["O", 0.4628, 0.0608, 0.8473], ["O", 0.9293, 0.8015, 0.3426], ["O", 0.2827, 0.1542, 0.4835], ["O", 0.7568, 0.4875, 0.5394], ["O", 0.9647, 0.5545, 0.319], ["Nb", 0.7239, 0.4124, 0.1717], ["O", 0.5341, 0.8687, 0.2405], ["O", 0.7333, 0.9489, 0.6874], ["O", 0.1899, 0.4932, 0.7944], ["O", 0.6192, 0.0397, 0.0645], ["O", 0.3987, 0.3335, 0.2134], ["O", 0.4598, 0.824, 0.4796], ["O", 0.1323, 0.6946, 0.4583], ["Zr", 0.1798, 0.1027, 0.0591], ["Zr", 0.8484, 0.0206, 0.5215], ["Nb", 0.3677, 0.5016, 0.1824], ["O", 0.4847, 0.8448, 0.9782], ["O", 0.2389, 0.9269, 0.9988], ["O", 0.407, 0.6737, 0.1106], ["Zr", 0.6201, 0.2056, 0.446], ["O", 0.5348, 0.0769, 0.5702], ["Zr", 0.9899, 0.188, 0.292], ["Zr", 0.117, 0.7818, 0.6451], ["O", 0.3507, 0.0711, 0.1449], ["O", 0.117, 0.2614, 0.1658], ["O", 0.0028, 0.156, 0.9403], ["O", 0.0291, 0.6539, 0.0965], ["O", 0.7825, 0.844, 0.1345], ["O", 0.7012, 0.9334, 0.4369], ["Zr", 0.8662, 0.6939, 0.1872], ["Nb", 0.8794, 0.1066, 0.8287], ["O", 0.5042, 0.8589, 0.7346], ["O", 0.8966, 0.3513, 0.2001], ["O", 0.9798, 0.5547, 0.5781], ["O", 0.19, 0.9075, 0.508], ["O", 0.0762, 0.0241, 0.2132], ["O", 0.7245, 0.635, 0.3401], ["O", 0.1941, 0.9457, 0.7329], ["O", 0.7043, 0.1446, 0.8451], ["Nb", 0.0836, 0.498, 0.4441], ["O", 0.282, 0.7053, 0.8725], ["O", 0.6602, 0.3697, 0.7521], ["Zr", 0.3308, 0.6916, 0.4553], ["O", 0.4333, 0.5756, 0.3426], ["O", 0.5053, 0.5726, 0.8687], ["O", 0.775, 0.187, 0.5472], ["O", 0.0197, 0.733, 0.8071], ["O", 0.2476, 0.4873, 0.5261], ["O", 0.3988, 0.3586, 0.7226], ["Zr", 0.122, 0.6186, 0.9281], ["O", 0.5034, 0.3433, 0.4954], ["Zr", 0.3407, 0.8869, 0.8425], ["O", 0.9669, 0.0704, 0.6792], ["Zr", 0.8236, 0.7757, 0.7629], ["O", 0.9359, 0.8273, 0.5878], ["O", 0.9233, 0.3111, 0.7609], ["O", 0.2397, 0.5005, 0.0577], ["O", 0.1725, 0.2529, 0.6727], ["Zr", 0.1531, 0.0802, 0.5935], ["Zr", 0.371, 0.5602, 0.7447], ["Zr", 0.5738, 0.6559, 0.0103], ["Zr", 0.6875, 0.9714, 0.2332], ["O", 0.6911, 0.7714, 0.8941], ["Nb", 0.576, 0.9054, 0.5785], ["O", 0.7147, 0.7294, 0.5983], ["O", 0.8214, 0.5808, 0.788], ["O", 0.5526, 0.4988, 0.1313], ["O", 0.8537, 0.9467, 0.8866], ["Zr", 0.3216, 0.3176, 0.5552], ["O", 0.0498, 0.3273, 0.4182], ["Zr", 0.1081, 0.3225, 0.8423]]}, "structure_after_r2scan": {"lattice_angstrom": [[10.61, 0.235, 0.076], [0.235, 10.467, 0.4], [0.076, 0.4, 11.228]], "sites_fractional": [["O", 0.2654, 0.8276, 0.2968], ["O", 0.6772, 0.2828, 0.1015], ["O", 0.2429, 0.2177, 0.9341], ["Zr", 0.087, 0.8778, 0.3613], ["Zr", 0.5388, 0.2397, 0.8184], ["Zr", 0.0625, 0.4489, 0.1486], ["O", 0.0166, 0.0545, 0.445], ["O", 0.6692, 0.3706, 0.338], ["Zr", 0.8387, 0.6742, 0.4762], ["O", 0.4673, 0.5805, 0.5716], ["O", 0.0366, 0.4427, 0.9624], ["Zr", 0.5819, 0.52, 0.4359], ["Zr", 0.3873, 0.8695, 0.1594], ["Zr", 0.4881, 0.201, 0.1296], ["O", 0.1906, 0.496, 0.2739], ["O", 0.2555, 0.6773, 0.6294], ["O", 0.7573, 0.5827, 0.0918], ["Zr", 0.6653, 0.9555, 0.9417], ["O", 0.5634, 0.1265, 0.2912], ["O", 0.4868, 0.2934, 0.9662], ["Nb", 0.8158, 0.4303, 0.6859], ["O", 0.8184, 0.1097, 0.2881], ["O", 0.496, 0.0504, 0.8476], ["O", 0.9005, 0.8156, 0.3363], ["O", 0.2848, 0.1671, 0.4797], ["O", 0.7397, 0.4989, 0.5378], ["O", 0.9534, 0.5592, 0.3093], ["Nb", 0.719, 0.4126, 0.1793], ["O", 0.5404, 0.8603, 0.2487], ["O", 0.7351, 0.948, 0.6893], ["O", 0.2062, 0.4938, 0.8027], ["O", 0.6151, 0.0486, 0.0835], ["O", 0.394, 0.3381, 0.2172], ["O", 0.4546, 0.8309, 0.4848], ["O", 0.1209, 0.686, 0.423], ["Zr", 0.1755, 0.0986, 0.065], ["Zr", 0.8472, 0.0084, 0.5434], ["Nb", 0.3568, 0.5121, 0.1894], ["O", 0.5014, 0.8486, 0.9891], ["O", 0.2506, 0.9282, 0.0043], ["O", 0.3959, 0.6824, 0.1074], ["Zr", 0.62, 0.1859, 0.445], ["O", 0.5242, 0.0768, 0.5802], ["Zr", 0.9835, 0.1837, 0.288], ["Zr", 0.1335, 0.8047, 0.6833], ["O", 0.3488, 0.0729, 0.1474], ["O", 0.1161, 0.2569, 0.161], ["O", 0.0158, 0.1409, 0.9392], ["O", 0.0174, 0.6524, 0.0855], ["O", 0.7727, 0.8607, 0.1156], ["O", 0.6919, 0.9676, 0.4467], ["Zr", 0.861, 0.7008, 0.1844], ["Nb", 0.8983, 0.1037, 0.8286], ["O", 0.4814, 0.8311, 0.7266], ["O", 0.8969, 0.3574, 0.1952], ["O", 0.9662, 0.5277, 0.5597], ["O", 0.1861, 0.8973, 0.5172], ["O", 0.072, 0.0168, 0.2175], ["O", 0.7136, 0.6456, 0.3427], ["O", 0.2224, 0.9671, 0.7282], ["O", 0.7257, 0.1421, 0.8659], ["Nb", 0.077, 0.4906, 0.4288], ["O", 0.2651, 0.7302, 0.8428], ["O", 0.6732, 0.3604, 0.7436], ["Zr", 0.3192, 0.7001, 0.4569], ["O", 0.4167, 0.5846, 0.3406], ["O", 0.5008, 0.5777, 0.8731], ["O", 0.7815, 0.1873, 0.5366], ["O", 0.0113, 0.7298, 0.8128], ["O", 0.2413, 0.4737, 0.5043], ["O", 0.4103, 0.3617, 0.7244], ["Zr", 0.1276, 0.6172, 0.9288], ["O", 0.5086, 0.3382, 0.4944], ["Zr", 0.3608, 0.9091, 0.8542], ["O", 0.9771, 0.0548, 0.6816], ["Zr", 0.8222, 0.7719, 0.7594], ["O", 0.9467, 0.8141, 0.5912], ["O", 0.9352, 0.3002, 0.7567], ["O", 0.2415, 0.5104, 0.0579], ["O", 0.1829, 0.2451, 0.6766], ["Zr", 0.1558, 0.0879, 0.5783], ["Zr", 0.3821, 0.5648, 0.7409], ["Zr", 0.5701, 0.6538, 0.008], ["Zr", 0.6899, 0.9718, 0.248], ["O", 0.6995, 0.7619, 0.8962], ["Nb", 0.5642, 0.8953, 0.588], ["O", 0.7091, 0.7461, 0.5907], ["O", 0.8228, 0.5721, 0.7665], ["O", 0.5473, 0.5042, 0.141], ["O", 0.8663, 0.935, 0.8823], ["Zr", 0.333, 0.3168, 0.5646], ["O", 0.0434, 0.3195, 0.4054], ["Zr", 0.1218, 0.3223, 0.8384]]}, "run_times": ["r²SCAN and HSE06 on the channel's crystal in our DFT code (8 atoms): 8 s on 16 vCPUs (Intel Xeon).", "melt, quench and vibrations of the glass with PET-MAD, 6 runs (93 atoms): 754 to 887 s each on 4 vCPUs (Intel Xeon).", "r²SCAN relaxation of the glass in our DFT code, 6 runs (93 atoms): 118 to 529 s each on 16 vCPUs (AMD EPYC, Intel Xeon).", "levels of the glass in our DFT code, once with HSE06 and twice with dielectric-dependent PBE0, 6 runs (93 atoms): 171 to 803 s each on 16 vCPUs (AMD EPYC, Intel Xeon).", "melt and quench of the insulator on the channel with PET-MAD, 10 runs (273 atoms): 544 to 1,616 s each on 16 vCPUs (AMD EPYC, Intel Xeon).", "r²SCAN relaxation of the stack in our DFT code, 10 runs (369 atoms): 188 to 646 s each on 16 vCPUs (AMD EPYC, Intel Xeon)."]}